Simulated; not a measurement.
{"formula": "LiCo(SO4)F", "space_group": "P-1", "property": "lattice thermal conductivity", "of": {"temperature_K": 600}, "method": {"name": "the phonons' Boltzmann equation with three-phonon, four-phonon and isotope scattering but none by spins, and wave-like tunnelling between branches, on forces from r²SCAN+U", "program": "The DFT code, phono3py 4.13 and FourPhonon 1.3, with our own scripts for the force constants", "known_error": "In our test of r²SCAN near 300 K on 7 crystals with such strongly damped phonons, it was typically a factor of 1.4 from the measured value, and mostly too low. None of those was a metal or a magnet, or held hydrogen."}, "notes": ["The crystal is taken as perfectly ordered, and any mixing of its elements on one kind of site, as in a solid solution, would usually lower the conductivity, and greatly if their masses differ widely.", "The conductivity is a mean over directions, for the perfect lattice as it is at 0 K, whether or not that survives to this temperature.", "The force constants were fitted to the forces in 70 randomly displaced supercells, with Born charges found by perturbation theory with PBEsol+U, on the crystal as relaxed in that, with a U of 3.32 eV on Co.", "The forces are those of the antiferromagnetic state that was calculated, at 0 K. Heat that the spins carry is left out, and so is their scattering of phonons. That scattering would lower the lattice's part, above all where the spins are disordered. In our test at 300 K, MnF₂, MnO and MnTe, and NiO and Fe₂O₃ with a U, came out at 0.7 to 1.4 times their measured conductivities, but Cr₂O₃ at 3.4 times.", "The strongest bonds set the cubic forces' share, which says little of a loosely held atom.", "The carriers' medians are weighted by the heat that each mode carries, and that of the free path needn't be the product of the other two. These medians follow whichever modes still carry the heat, so more scattering can raise them.", "Branches are counted from the lowest at each wavevector.", "The phonons' mesh has 567 wavevectors, and a listed mode's share of the heat is that of all its equivalent wavevectors together. The modes nearest Γ also stand for the longer waves that the mesh misses, so their shares, and those of the lowest frequencies, depend on the mesh. The four-phonon rates are sampled at random, so the lifetime and share of a mode that is scattered mostly that way can be far off.", "Tunnelling between branches is in the conductivity, and is left out of the shares of the heat and of the medians.", "An element's sites are numbered in the order in which the structure lists them.", "The heat capacity and the diffusivity too are the vibrations' alone.", "Wavevectors q are in the reciprocal axes of the conventional cell.", "The remaining notes are on the crystal's structure and ground state.", "In our tests on oxides, the gap in r²SCAN with a U missed measured ones by 0.5 eV on average, and was about as often too wide as too narrow.", "r²SCAN+U can choose the wrong magnetic order, or give one to a crystal that really has none."], "caution": "Some of these results are doubtful; see the notes after them.", "values": {"conductivity_W_per_m_K": 1.8, "conductivity_by_axis_W_per_m_K": {"a": 1.8, "b": 2.0, "c": 1.6}, "principal_conductivities_W_per_m_K": [1.6, 1.9, 2.0], "isotopically_pure_conductivity_W_per_m_K": 1.8, "conductivity_in_100_nm_grains_W_per_m_K": 1.7, "conductivity_by_axis_within_one_100_nm_grain_W_per_m_K": {"a": 1.6, "b": 1.8, "c": 1.5}, "frequency_below_which_heat_is_carried_in_100_nm_grains_cm-1": {"50%": 65, "90%": 244}, "percent_of_heat_by_the_lowest_three_branches_in_100_nm_grains": 71, "lattice_thermal_diffusivity_mm2_per_s": 0.56, "isochoric_heat_capacity_MJ_per_m3_K": 3.28, "heat_carriers": {"median_free_path_nm": 7.7, "median_speed_km_per_s": 2.9, "median_lifetime_ps": 2.5, "percent_of_heat_capacity_that_carries_half_the_heat": 0.63}, "frequency_below_which_heat_is_carried_cm-1": {"50%": 58, "90%": 214}, "percent_of_heat_by_frequency_cm-1": {"0 to 50": 41, "50 to 100": 33, "100 to 150": 10, "150 to 200": 5, "200 to 250": 3, "250 to 300": 2, "300 to 350": 1, "350 to 400": 0, "400 to 450": 0, "over 450": 5}, "percent_of_heat_by_branch": {"1": 23, "2": 31, "3": 20, "4": 3, "5": 2, "6": 2, "7 to 48": 18}, "modes_that_carry_the_most_heat": [{"branch": 3, "at": "q = (0, 0, 1/7)", "equivalent_wavevectors": 2, "frequency_cm-1": 38, "speed_km_per_s": 5.0, "lifetime_ps": 10, "percent_of_heat": 2.9}, {"branch": 2, "at": "q = (0, 0, 1/7)", "equivalent_wavevectors": 2, "frequency_cm-1": 27, "speed_km_per_s": 4.2, "lifetime_ps": 11, "percent_of_heat": 2.2}, {"branch": 3, "at": "q = (0, 1/9, −1/7)", "equivalent_wavevectors": 2, "frequency_cm-1": 47, "speed_km_per_s": 5.3, "lifetime_ps": 6.6, "percent_of_heat": 2.2}, {"branch": 3, "at": "q = (0, 1/9, 0)", "equivalent_wavevectors": 2, "frequency_cm-1": 47, "speed_km_per_s": 6.3, "lifetime_ps": 4.5, "percent_of_heat": 2.1}, {"branch": 3, "at": "q = (1/9, 0, −1/7)", "equivalent_wavevectors": 2, "frequency_cm-1": 51, "speed_km_per_s": 5.9, "lifetime_ps": 4.7, "percent_of_heat": 2.0}, {"branch": 1, "at": "q = (1/9, 0, 0)", "equivalent_wavevectors": 2, "frequency_cm-1": 22, "speed_km_per_s": 3.2, "lifetime_ps": 15, "percent_of_heat": 2.0}, {"branch": 2, "at": "q = (0, 1/9, −1/7)", "equivalent_wavevectors": 2, "frequency_cm-1": 28, "speed_km_per_s": 3.5, "lifetime_ps": 14, "percent_of_heat": 2.0}, {"branch": 2, "at": "q = (1/9, −1/9, 0)", "equivalent_wavevectors": 2, "frequency_cm-1": 32, "speed_km_per_s": 3.4, "lifetime_ps": 13, "percent_of_heat": 1.8}], "heat_capacity_weighted_anharmonic_linewidth_percent_of_frequency": 7.1, "that_linewidth_without_four_phonon_scattering_percent": 4.1, "cubic_forces_at_classical_thermal_displacements_percent_of_harmonic": 21, "four_phonon_percent_of_heat_carrying_phonons_scattering": 29, "tunnelling_percent_of_conductivity": 33}, "structure": {"cell": {"a": 5.163, "b": 5.433, "c": 7.217, "alpha": 106.47, "beta": 108.25, "gamma": 99.05}, "sites": [["Li", "2i", 0.281, 0.6485, 0.3049], ["Co", "1a", 0, 0, 0], ["Co", "1b", 0, 0, 0.5], ["S", "2i", 0.3231, 0.6441, 0.7525], ["O", "2i", 0.088, 0.646, 0.8292], ["O", "2i", 0.2861, 0.7824, 0.5995], ["O", "2i", 0.3208, 0.3643, 0.6456], ["O", "2i", 0.4027, 0.2314, 0.0729], ["F", "2i", 0.1296, 0.918, 0.2604]], "relaxed_in": "r²SCAN+U (U = 2.3 eV on Co)", "starting_structure": "a calculated one from the Materials Project"}, "ground_state": {"method": "r²SCAN+U", "program": "dft", "energy_above_hull_meV_per_atom": 6, "magnetic_order": "antiferromagnetic"}, "notes_on_the_results": {"notes": ["Those differ slightly, which adds to the error of any difference between the runs, and can by itself fail a check.", "The direction of the lowest principal value lies 13° from c.", "The conductivity would be 37% higher without four-phonon scattering, and unchanged in the relaxation-time approximation.", "Our own correction for the longest sound waves, which phono3py's mesh samples poorly, gives 10% of the conductivity.", "The grains' walls are taken to scatter every phonon. The conductivity in grains includes 0.61 W/(m K) of tunnelling, which was calculated again with the walls' scattering added to the modes' widths. The values by axis within one grain include tunnelling.", "Tunnelling isn't calculated again for the mean values without four-phonon scattering and with one isotope of each element, but is held at 0.61 W/(m K).", "By the fitted force constants, the lowest optical mode at Γ is 85 cm⁻¹, with 73% of its kinetic energy on O (32% on O3 and 29% on O2), 14% on S and 12% on F; and the lowest mode of the waves that double the cell, at q = (0, 0, 1/2), is 55 cm⁻¹, with 54% of its kinetic energy on O (30% on O4 and 11% on O1), 20% on Co (20% on Co1) and 16% on S. A mode can be low because its atoms are heavy, so these shares needn't show which atom is held most loosely.", "At 600 K its phonons are strongly damped. Heat then also shifts their frequencies, which is left out, and can change the value by a third or more.", "A separate calculation of its harmonic spectrum, by frozen waves, found no imaginary mode at its own wavevectors."]}, "run_times": {"this_property": ["Drawing of randomly displaced supercells: 4 s on 4 vCPUs (AMD EPYC).", "r²SCAN+U single point, 69 runs (spin-polarised): from 27 s (96 atoms, 4 k-points) to 12 min (160 atoms, 2×2×2 k-mesh) on 16 vCPUs, summing to 3.9 h.", "r²SCAN+U single point (128 atoms, 2 k-points, spin-polarised): 16 min on 16 vCPUs (AMD EPYC).", "r²SCAN+U single point, 4 runs (4 k-points, spin-polarised): from 14 min (128 atoms) to 55 min (160 atoms) on 32 vCPUs, summing to 2.3 h.", "r²SCAN+U single point, with its SCF unconverged, 4 runs (4 k-points, spin-polarised): from 12 min (128 atoms) to 24 min (160 atoms) on 16 vCPUs (AMD EPYC), summing to 74 min.", "PBEsol+U single point, 3 runs (32 atoms, spin-polarised): from 16 s (36 k-points) to 37 s (120 k-points) on 16 vCPUs (AMD EPYC), summing to 72 s.", "PBEsol+U search for the lowest filling of the orbitals (32 atoms, 8 k-points, spin-polarised, light settings): 88 s on 4 vCPUs (AMD EPYC).", "PBEsol+U relaxation (32 atoms, 36 k-points, spin-polarised, 6 steps): 30 s on 16 vCPUs (AMD EPYC).", "PBEsol+U single point with band energies, 3 runs (32 atoms, 120 k-points, spin-polarised): from 27 s (bands at 15 k-points) to 63 s (bands at 131 k-points) on 16 vCPUs (AMD EPYC), summing to 2.3 min.", "PBEsol+U DFPT permittivity and Born charges with their ground state (32 atoms, 36 k-points, further k-points of its own for the field's response, spin-polarised): 4.7 min on 16 vCPUs (AMD EPYC).", "phono3py and FourPhonon, phonon Boltzmann transport with three-phonon scattering and randomly sampled four-phonon processes, after a fit of force constants to given forces (16 atoms, 567 three-phonon q-points): 13 min on 16 vCPUs (AMD EPYC).", "Together these used 168 vCPU-hours."]}}